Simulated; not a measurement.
{"formula": "Li2BaNb2O7", "space_group": "C2/m", "property": "band gap", "method": {"name": "HSE06, without phonons or spin–orbit coupling, but for the values that name the coupling", "program": "dft", "known_error": "In our tests on 25 oxides of early transition metals to which it gave 2 to 4 eV, HSE06 missed the measured gap, mostly an edge of absorption, by 0.4 eV on average, and was usually too wide."}, "notes": ["Coordinates of k are in the reciprocal axes of the conventional cell."], "structure": {"cell": {"a": 5.674, "b": 5.672, "c": 9.389, "beta": 107.26}, "sites": [["Li", "4g", 0, 0.2459, 0], ["Ba", "2c", 0, 0, 0.5], ["Nb", "4i", 0.395, 0, 0.2599], ["O", "2d", 0, 0.5, 0.5], ["O", "4i", 0.2766, 0, 0.0538], ["O", "8j", 0.1358, 0.2498, 0.2759]], "relaxed_in": "r²SCAN", "starting_structure": "a calculated one from the Alexandria database"}, "values": {"band_gap_eV": 3.26, "gap_type": "indirect", "valence_top_at": "zone-boundary point k = (1, 0, −0.5)", "conduction_bottom_at": "Γ", "least_direct_gap_eV": 3.65, "least_direct_gap_at": "Γ", "band_gap_with_spin_orbit_eV": 3.26}, "ground_state": {"method": "r²SCAN", "program": "dft", "energy_above_hull_meV_per_atom": 18, "band_gap_eV": 2.33, "magnetic_order": "none"}, "notes_on_the_results": {"notes": ["Spin–orbit coupling doesn't change the gap in r²SCAN on this structure, and so is taken not to change HSE06's."]}, "run_times": {"this_property": ["HSE06 single point with band energies (12 atoms, 75 k-points, bands at 5 k-points): 27 s on 16 vCPUs (Intel Xeon).", "r²SCAN+SOC single point with band energies (12 atoms, 75 k-points, with a search for the band edges over many further k-points): 11 s on 16 vCPUs (Intel Xeon).", "Together these used 10 vCPU-minutes.", "Of these, the runs added for a study of the band edges with spin–orbit coupling (methods run: r²SCAN+SOC) used 2.9 vCPU-minutes.", "A calculation may also rest on runs that weren't added for it."]}}